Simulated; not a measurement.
{"formula": "Sr2Sn(OH)8", "space_group": "P2_1/c", "property": "electronic permittivity and Born charges", "method": {"name": "HSE06 perturbation theory, with the ions held, on the structure from r²SCAN", "program": "dft", "known_error": "In our tests of HSE06 on 19 crystals without moments, the electronic permittivity was typically 2% from the measured one, and at worst 35% too low, but no tested crystal was molecular or hydrogen-bonded."}, "notes": ["The indices and the reflectance, at normal incidence, hold well below the gap and above the vibrations, and the polarisability is by Clausius and Mossotti's relation. A single permittivity is a mean over directions, and the single index and the reflectance follow from the mean electronic permittivity. The principal indices are listed lowest first, and the birefringence is their spread.", "Tensors have x along a and y in the plane of a and b, and a Born tensor is that of the atom at its site's listed position, with a row for each direction of the field. An element's sites are numbered in the structure's order.", "The structure's stability wasn't tested in HSE06.", "The values leave out spin–orbit coupling.", "The remaining notes are on the crystal's structure and ground state.", "The gap in r²SCAN is typically 20 to 30% too narrow, by our tests."], "caution": "The crystal's structure or ground state is in some doubt; see the notes after the results.", "structure": {"cell": {"a": 5.998, "b": 11.065, "c": 6.102, "beta": 112.88}, "sites": [["Sr", "4e", 0.2738, 0.1294, 0.6044], ["Sn", "2a", 0, 0, 0], ["O", "4e", 0.0159, 0.1723, 0.8702], ["O", "4e", 0.1175, 0.5605, 0.2442], ["O", "4e", 0.3524, 0.0268, 0.2402], ["O", "4e", 0.4435, 0.7267, 0.4706], ["H", "4e", 0.144, 0.6997, 0.7365], ["H", "4e", 0.2397, 0.6241, 0.3257], ["H", "4e", 0.3624, 0.7416, 0.0673], ["H", "4e", 0.4231, 0.0858, 0.1686]], "relaxed_in": "r²SCAN", "starting_structure": "a measured one from the Crystallography Open Database"}, "values": {"electronic_permittivity": 2.69, "refractive_index": 1.64, "principal_refractive_indices": [1.632, 1.639, 1.651], "birefringence": 0.019, "reflectance_below_the_gap": 0.059, "electronic_polarisability_Å3_per_formula_unit": 16.1, "electronic_permittivity_tensor": [[2.7, 0, 0.03], [0, 2.69, 0], [0.03, 0, 2.69]], "born_charges_e": [{"site": "Sr", "mean": 2.45, "tensor": [[2.46, 0.11, -0.01], [0.15, 2.37, -0.07], [0, -0.03, 2.5]]}, {"site": "Sn", "mean": 3.74, "tensor": [[3.81, -0.01, -0.09], [0.01, 3.79, 0.03], [-0.05, -0.07, 3.62]]}, {"site": "O1", "mean": -1.52, "tensor": [[-1.41, -0.02, 0.06], [0.02, -1.78, 0.24], [-0.03, 0.23, -1.38]]}, {"site": "O2", "mean": -1.68, "tensor": [[-1.7, -0.24, 0.03], [-0.24, -1.71, -0.04], [0.04, -0.03, -1.64]]}, {"site": "O3", "mean": -1.44, "tensor": [[-1.64, 0.02, -0.23], [0.02, -1.26, -0.11], [-0.25, -0.14, -1.43]]}, {"site": "O4", "mean": -1.58, "tensor": [[-1.57, -0.29, -0.27], [-0.21, -1.58, 0.01], [-0.19, 0.07, -1.6]]}, {"site": "H1", "mean": 0.49, "tensor": [[0.51, 0.13, 0.16], [0.22, 0.42, 0.21], [0.24, 0.16, 0.54]]}, {"site": "H2", "mean": 0.66, "tensor": [[0.66, 0.48, 0.34], [0.41, 0.88, 0.39], [0.23, 0.26, 0.43]]}, {"site": "H3", "mean": 0.35, "tensor": [[0.3, -0.08, 0.03], [-0.06, 0.3, 0], [0.01, 0, 0.45]]}, {"site": "H4", "mean": 0.42, "tensor": [[0.49, 0.13, -0.09], [0.1, 0.46, -0.08], [-0.03, -0.01, 0.31]]}]}, "ground_state": {"method": "r²SCAN", "program": "dft", "energy_above_hull_meV_per_atom": 0, "magnetic_order": "none"}, "notes_on_the_results": {"notes": ["The remaining notes are on the crystal's structure and ground state.", "Learned potentials relaxed some other structures of this formula and put them higher, and DFT didn't calculate them, so one may still be lower."]}, "run_times": {"this_property": ["HSE06 single point (38 atoms, 8 k-points): 21 s on 16 vCPUs (Intel Xeon).", "HSE06 DFPT permittivity and Born charges with their ground state (38 atoms, 8 k-points, further k-points of its own for the field's response): 3.2 min on 16 vCPUs (Intel Xeon).", "Together these used 57 vCPU-minutes."]}}